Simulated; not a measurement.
{"formula": "MgVSi2O6", "space_group": "C2/c", "property": "relaxed structure and formation energy", "method": {"name": "r²SCAN+U (U = 1 eV on V)", "program": "dft", "known_error": "On oxides and halides with a U in our tests, it missed measured formation enthalpies by 0.03 eV per atom and volumes by 1% on average. Its competing phases and elements may have used any of our builds. Put on one zero, their energies agreed within 0.13 meV per atom in nine of ten, but about one magnetic run in fifty ended in another state."}, "notes": ["The hull is built from a list of measured and predicted phases of these elements, in the same method. Most of those were relaxed by a learned potential and then loosely by DFT, which in a few left the potential's cell as it was.", "The energies of the metals with a U, and of O₂, F₂ and Cl₂, each have a shift that is fitted to measured formation enthalpies.", "A label such as O1 counts that element's sites, in the structure's order.", "The formation energy is relative to hcp Mg, V's fitted energy, diamond Si and O₂'s fitted energy.", "In our tests on oxides, the gap in r²SCAN with a U missed measured ones by 0.5 eV on average, and was about as often too wide as too narrow.", "r²SCAN+U can choose the wrong magnetic order, or give one to a crystal that really has none."], "caution": "Some of these results are doubtful; see the notes after them.", "structure": {"cell": {"a": 10.124, "b": 8.864, "c": 5.326, "beta": 111.87}, "sites": [["Mg", "4e", 0, 0.263, 0.25], ["V", "4e", 0, 0.9098, 0.25], ["Si", "8f", 0.2056, 0.4102, 0.697], ["O", "8f", 0.1184, 0.2569, 0.6509], ["O", "8f", 0.1226, 0.0982, 0.1743], ["O", "8f", 0.1524, 0.5297, 0.8779]], "relaxed_in": "r²SCAN+U (U = 1 eV on V)", "before_relaxation": {"source": "a calculated one from the Materials Project", "space_group": "C2/c", "cell": {"a": 9.955, "b": 9.237, "c": 5.43, "beta": 110.42}, "sites": [["Mg", "4e", 0, 0.2439, 0.25], ["V", "4e", 0, 0.9042, 0.25], ["Si", "8f", 0.2001, 0.4128, 0.7199], ["O", "8f", 0.1198, 0.2594, 0.6304], ["O", "8f", 0.1237, 0.0914, 0.1653], ["O", "8f", 0.147, 0.4889, 0.9461]]}}, "values": {"formation_energy_eV_per_atom": -2.939, "energy_above_hull_meV_per_atom": 21, "band_gap_eV": 2.21, "gap_is_direct": false, "least_direct_gap_eV": 2.22, "density_g_per_cm3": 3.41, "volume_Å3_per_atom": 11.09, "magnetic_order": "antiferromagnetic", "kind_of_order_is_decided_in_this_method": true, "net_moment_μB_per_formula_unit": 0.0, "dimensions_of_bonding": 3, "is_polar": false, "nearest_neighbours_Å": {"Si–O": 1.59, "Mg–O": 2.02, "V–O": 2.09}, "neighbours": {"Mg": "6 O (2 at 2.02, 2 at 2.05 and 2 at 2.33 Å)", "V": "6 O (2 at 2.09, 2 at 2.14 and 2 at 2.21 Å) [VO₆ octahedron, angles 82 to 95°]", "Si": "4 O at 1.59 to 1.67 Å [SiO₄ tetrahedron, angles 100 to 118°]", "O1": "1 Si at 1.59 Å, 1 Mg at 2.02 Å and 1 V at 2.09 Å", "O2": "1 Si at 1.62 Å, 1 Mg at 2.05 Å and 2 V at 2.14 and 2.21 Å", "O3": "2 Si at 1.65 and 1.67 Å (138° apart) and 1 Mg at 2.33 Å"}, "shortest_distances_of_other_pairs_Å": {"Mg–Si": 2.83, "Mg–V": 3.07, "Si–Si": 3.1, "V–V": 3.11, "V–Si": 3.3}, "lowest_mixture_of_other_formulas": [{"formula": "MgSiO3", "space_group": "P2_1/c", "share_of_atoms": 0.5, "formation_energy_eV_per_atom": -3.158, "structure_is_from": "the Materials Project"}, {"formula": "V2SiO4", "space_group": "Fd-3m", "share_of_atoms": 0.35, "formation_energy_eV_per_atom": -2.609, "structure_is_from": "the Materials Project"}, {"formula": "SiO2", "space_group": "P3_221", "share_of_atoms": 0.15, "formation_energy_eV_per_atom": -3.12, "structure_is_from": "the Materials Project"}], "energy_above_that_mixture_meV_per_atom": 21}, "notes_on_the_results": {"notes": ["DFT reaches this structure both by itself and after a learned potential has taken the relaxation's first steps. No distortion of lower symmetry was looked for, except any that an order of spins or orbitals brings, so the crystal may be unstable against one.", "The crystal's relaxation moved far from the starting structure.", "Through its 6 O, Mg shares edges with 3 V and 2 Si, and corners with 4 Si. Through its 6 O, V shares edges with 3 Mg and 2 V, and corners with 6 Si. Through its 4 O, Si shares an edge with 1 Mg, and corners with 2 Mg, 3 V and 2 Si (Si–O–Si 138°).", "Another structure of this formula, one from the Materials Project in space group Pbca, lies 4 meV per atom below the crystal, which counts as a tie, and its volume is about 5% smaller.", "Occupations of the d shells' natural orbitals, out of 1 for each spin, with U = 1 eV on V: V, majority 0.99, 0.98 × 2, 0.14, 0.13 and minority 0.12, 0.11, 0.04 × 2, 0.03.", "The band gap is indirect, from the zone-boundary point k = (0, 0, 0.5) to Γ. The least direct gap lies at Γ. Here k is in the reciprocal axes of the conventional cell."]}, "run_times": {"relaxation_and_ground_state": ["The learned potential PET-OMat, first guess at the structure, which DFT may not use (20 atoms): 9 s on 4 vCPUs (AMD EPYC).", "r²SCAN+U single point (20 atoms, 45 k-points, spin-polarised): 4 s on one H100 GPU.", "r²SCAN+U single point, 6 runs (spin-polarised): from 6 s (20 atoms, 45 k-points) to 16 s (20 atoms, 175 k-points) on 16 vCPUs, summing to 57 s.", "r²SCAN+U single point, 10 runs (light settings): from 8 s (20 atoms, 32 k-points, spin-polarised) to 80 s (40 atoms, 16 k-points, spin-polarised) on 4 vCPUs, summing to 5.5 min.", "r²SCAN+U relaxation, 3 runs (20 atoms, spin-polarised): from 9 s (30 k-points, 9 steps) to 13 s (45 k-points, 6 steps) on 16 vCPUs (AMD EPYC), summing to 34 s.", "r²SCAN+U single point with band energies (20 atoms, 175 k-points, bands at 79 k-points, spin-polarised): 39 s on 16 vCPUs (Intel Xeon).", "r²SCAN+U single point with band energies (20 atoms, 175 k-points, bands at 10 k-points, spin-polarised): 3 s on one H100 GPU.", "Together these used 57 vCPU-minutes and 7 s of an H100."]}}